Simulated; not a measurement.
{"formula": "C5HN9O4", "space_group": "P2_1/c", "property": "relaxed structure and formation energy", "method": {"name": "r²SCAN+rVV10", "program": "dft", "known_error": "On molecular and organic crystals with hydrogen in our tests, none with a Hubbard U, it put 14 formation energies 0.1 eV per atom below their measured enthalpies, and made volumes 5% too small, on average. Its competing phases and elements may have used any of our builds. Put on one zero, their energies agreed within 0.13 meV per atom in nine of ten, but about one magnetic run in fifty ended in another state."}, "notes": ["The hull is built from a list of measured and predicted phases of these elements, in the same method. Most of those were relaxed by a learned potential and then loosely by DFT, which in a few left the potential's cell as it was.", "The cohesive energy is relative to free atoms, and not to free molecules.", "An organic compound can lie far above the hull and still keep, since its bonds change only over high barriers.", "The groups are judged by their atoms' distances, and leave out bonds to metals.", "A label such as C1 counts that element's sites, in the structure's order.", "The formation energy is relative to graphite, H₂ molecules, O₂ molecules and N₂ molecules.", "Our list of phases has no other structure of this formula, so none was compared.", "In a crystal of molecules, the gap in r²SCAN+rVV10 was typically 35 to 45% narrower than by G₀W₀ in our tests."], "structure": {"cell": {"a": 9.085, "b": 11.662, "c": 9.233, "beta": 116.17}, "sites": [["C", "4e", 0.0593, 0.076, 0.2624], ["C", "4e", 0.0961, 0.6203, 0.2577], ["C", "4e", 0.1399, 0.0924, 0.1675], ["C", "4e", 0.2711, 0.0154, 0.2283], ["C", "4e", 0.3215, 0.6945, 0.3549], ["H", "4e", 0.1293, 0.5376, 0.9687], ["O", "4e", 0.0184, 0.1537, 0.9041], ["O", "4e", 0.1695, 0.2273, 0.5916], ["O", "4e", 0.3662, 0.051, 0.0457], ["O", "4e", 0.4849, 0.5841, 0.7221], ["N", "4e", 0.1054, 0.1792, 0.0439], ["N", "4e", 0.1481, 0.5046, 0.8726], ["N", "4e", 0.1614, 0.6023, 0.1521], ["N", "4e", 0.1943, 0.6786, 0.389], ["N", "4e", 0.2756, 0.5425, 0.854], ["N", "4e", 0.3084, 0.6501, 0.2145], ["N", "4e", 0.3837, 0.5079, 0.6628], ["N", "4e", 0.4215, 0.2114, 0.4638], ["N", "4e", 0.461, 0.747, 0.4567]], "relaxed_in": "r²SCAN+rVV10", "before_relaxation": {"source": "a measured one from the Crystallography Open Database", "space_group": "P2_1/c", "cell": {"a": 9.324, "b": 11.795, "c": 9.195, "beta": 115.31}, "sites": [["C", "4e", 0.0608, 0.0743, 0.2614], ["C", "4e", 0.0908, 0.6186, 0.2583], ["C", "4e", 0.1432, 0.0913, 0.1695], ["C", "4e", 0.2699, 0.016, 0.2307], ["C", "4e", 0.3069, 0.6922, 0.353], ["H", "4e", 0.1152, 0.532, 0.943], ["O", "4e", 0.0264, 0.1525, 0.9074], ["O", "4e", 0.1773, 0.2317, 0.5901], ["O", "4e", 0.3765, 0.055, 0.0574], ["O", "4e", 0.4839, 0.5814, 0.73], ["N", "4e", 0.1122, 0.1771, 0.0452], ["N", "4e", 0.1435, 0.5064, 0.8692], ["N", "4e", 0.1527, 0.6043, 0.1493], ["N", "4e", 0.1863, 0.6741, 0.3911], ["N", "4e", 0.2714, 0.5437, 0.8542], ["N", "4e", 0.2971, 0.6527, 0.213], ["N", "4e", 0.3865, 0.5053, 0.6708], ["N", "4e", 0.4423, 0.2136, 0.4605], ["N", "4e", 0.4456, 0.7447, 0.4582]]}}, "values": {"formation_energy_eV_per_atom": 0.186, "energy_above_hull_meV_per_atom": 683, "cohesive_energy_eV_per_atom": 4.84, "band_gap_eV": 2.36, "gap_is_direct": true, "least_direct_gap_eV": 2.36, "density_g_per_cm3": 1.9, "volume_Å3_per_atom": 11.55, "magnetic_order": "none", "covalent_groups_of_non_metals_per_formula_unit": {"C5HN9O4": 1}, "dimensions_of_bonding": 0, "is_polar": false, "nearest_neighbours_Å": {"H–N": 1.05, "N–N": 1.11, "O–N": 1.22, "C–N": 1.33}, "neighbours": {"C1 and C3": "1 N at 1.36 to 1.45 Å and 2 C at 1.38 to 1.44 Å", "C2 and C4": "2 N at 1.33 to 1.43 Å and 1 C at 1.40 to 1.44 Å", "C5": "3 N (1 at 1.34 and 2 at 1.35 Å)", "H": "1 N at 1.05 Å, facing 1 N at 1.76 Å (N–H···N 163°)", "O1, O2, O3 and O4": "1 N at 1.22 to 1.23 Å", "N1 and N7": "2 O at 1.22 to 1.23 Å (125 to 126° apart) and 1 C at 1.43 to 1.45 Å", "N2": "1 H at 1.05 Å, 1 N at 1.32 Å and 1 C at 1.36 Å (N–N–C 114°)", "N3, N5 and N6": "1 N at 1.32 Å and 1 C at 1.33 to 1.36 Å (N–N–C 103 to 107°)", "N4": "2 C at 1.33 and 1.34 Å (99° apart)", "N8": "1 N at 1.11 Å", "N9": "1 N at 1.11 Å and 1 C at 1.35 Å (N–N–C 177°)"}, "lowest_mixture_of_other_formulas": [{"formula": "N2", "space_group": "P4_2/mnm", "share_of_atoms": 0.421, "formation_energy_eV_per_atom": -0.047, "structure_is_from": "the Materials Project"}, {"formula": "CO2", "space_group": "Pa-3", "share_of_atoms": 0.237, "formation_energy_eV_per_atom": -1.384, "structure_is_from": "the Materials Project"}, {"formula": "C3H3O3N3", "space_group": "C2/c", "share_of_atoms": 0.21, "formation_energy_eV_per_atom": -0.711, "structure_is_from": "the Materials Project"}, {"formula": "C", "share_of_atoms": 0.132}], "energy_above_that_mixture_meV_per_atom": 683}, "measured": ["The calculation began from the structure of COD 7130746 (doi:10.1039/D2CC04531A).", "Measured: volume 12.03 Å³/atom (100 K, diffraction)."], "notes_on_the_results": {"notes": ["DFT reaches this structure both by itself and after a learned potential has taken the relaxation's first steps. No distortion of lower symmetry was looked for, except any that an order of spins or orbitals brings, so the crystal may be unstable against one.", "The strongest bonds, judged by their lengths, form separate C₅HO₄N₉ groups, and the shortest contact between those is H–N at 1.76 Å. Between atoms other than H it is N–N at 2.77 Å.", "No moments survive from a start with parallel spins.", "The band gap is direct, at Γ."]}, "run_times": {"relaxation_and_ground_state": ["The learned potential PET-MAD, first guess at the structure, which DFT may not use (76 atoms): 32 s on 4 vCPUs (AMD EPYC).", "r²SCAN+rVV10 single point, 2 runs (76 atoms, 12 k-points, spin-polarised): 23 to 26 s each on 16 vCPUs (Intel Xeon).", "r²SCAN+rVV10 relaxation, 3 runs (76 atoms): from 15 s (48 k-points, 2 steps) to 88 s (12 k-points, 16 steps) on 16 vCPUs, summing to 2.4 min.", "r²SCAN+rVV10 single point with band energies, 2 runs (76 atoms, 12 k-points): 19 s (bands at 5 k-points) and 40 s (bands at 54 k-points) on 16 vCPUs (Intel Xeon).", "Together these used 69 vCPU-minutes."]}}